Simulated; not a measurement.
{"formula": "Rb2NaAlAs2", "space_group": "Ibam", "property": "spin–orbit splittings at the band edges", "method": {"name": "r²SCAN with spin–orbit coupling", "program": "dft", "known_error": "In our tests on 11 semiconductors with no atom heavier than tellurium, r²SCAN's split-off energies were typically 5% under the measured ones (in Carrier and Wei, arXiv:cond-mat/0403409), while its gaps are usually too narrow, and its spin splittings have had only one test against measurement (Sakano et al., arXiv:1205.3005)."}, "notes": ["The bands, and so the gap, were made self-consistent with spin–orbit coupling, with no atom moved.", "The crystal has an inversion, which with time reversal keeps every level twofold, so no band's spins are split.", "Coordinates of k are in the reciprocal axes of the conventional cell.", "The remaining notes are on the crystal's structure and ground state.", "The gap in r²SCAN+rVV10 is typically 20 to 30% too narrow, by our tests."], "structure": {"cell": {"a": 6.785, "b": 15.429, "c": 6.514}, "sites": [["Rb", "8j", 0.2303, 0.1751, 0], ["Na", "4a", 0, 0, 0.25], ["Al", "4b", 0.5, 0, 0.25], ["As", "8j", 0.2012, 0.4104, 0]], "relaxed_in": "r²SCAN+rVV10", "starting_structure": "a calculated one, made by putting other elements into a structure from the Materials Project or the Crystallography Open Database and relaxing it with the learned potential PET-OMat"}, "values": {"r²SCAN_gap_without_the_coupling_eV": 1.62, "r²SCAN_gap_with_the_coupling_eV": 1.62, "valence_top_at": "near k = (0.39, 0.03, 0)", "conduction_bottom_at": "Γ", "valence_spin_splitting_meV": 0, "valence_spin_splitting_coefficient_α_eV_Å": 0, "conduction_spin_splitting_meV": 0, "conduction_spin_splitting_coefficient_α_eV_Å": 0}, "ground_state": {"method": "r²SCAN+rVV10", "program": "dft", "energy_above_hull_meV_per_atom": 0, "magnetic_order": "none"}, "notes_on_the_results": {"notes": ["Without the coupling, neither edge is a threefold level that lies clear of the other bands, so no split-off energy is given."]}, "run_times": {"this_property": ["r²SCAN single point, 2 runs (12 atoms): 9 s (32 k-points) and 15 s (120 k-points) on 4 vCPUs (Intel Xeon).", "r²SCAN single point with band energies (12 atoms, 32 k-points, bands at 61 k-points): 23 s on 16 vCPUs (Intel Xeon).", "r²SCAN single point with band energies, 2 runs (12 atoms, 32 k-points): 12 s (bands at 11 k-points) and 14 s (bands at 15 k-points) on 4 vCPUs (Intel Xeon).", "r²SCAN+SOC single point with band energies (12 atoms, 32 k-points, with a search for the band edges over many further k-points): 25 s on 16 vCPUs (Intel Xeon).", "Together these used 16 vCPU-minutes."]}}